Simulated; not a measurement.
{"formula": "BaPdGa", "space_group": "C2/m", "property": "Bader charges", "method": {"name": "r²SCAN, with Bader's analysis of the density", "program": "our DFT code", "known_error": "In our tests on over 100 crystals, our DFT code's and VASP's mean charges of an element differed by 0.01 e in the median, and by about 0.3 e at most, in perchlorates, where our DFT code's match a calculation with all the electrons."}, "notes": ["A Bader charge is not an oxidation state: in a salt it's usually smaller, and in an alloy it also counts how the atoms share the space.", "Our own script averages the atoms' charges, and gives any maximum of the density on a bond between two like atoms of a non-metal or metalloid to those atoms.", "Electrons between the atoms, as in an electride, count as an atom's unless the density has a maximum there."], "caution": "The crystal's structure or ground state is in some doubt; see the notes after the results.", "structure": {"cell": {"a": 12.681, "b": 4.446, "c": 6.014, "beta": 102.02}, "sites": [["Ba", "4i", 0.1076, 0, 0.3067], ["Pd", "4i", 0.2058, 0, 0.8668], ["Ga", "4i", 0.3833, 0, 0.176]], "relaxed_in": "r²SCAN", "starting_structure": "a calculated one from the Open Quantum Materials Database"}, "values": {"mean_charges_e": {"Ba": 1.23, "Pd": -0.93, "Ga": -0.3}, "mean_basin_volumes_Å3": {"Ba": 29.6, "Pd": 25.8, "Ga": 27.6}}, "ground_state": {"method": "r²SCAN", "program": "our DFT code", "energy_above_hull_meV_per_atom": 28, "magnetic_order": "none"}, "notes_on_the_results": {"notes": ["The remaining notes are on the crystal's structure and ground state.", "The crystal lies 28 meV per atom above another structure of this formula, one from Alexandria in space group P2_13."]}, "run_times": {"this_property": ["Our DFT code, r²SCAN single point with Bader charges (6 atoms, 576 k-points): 63 s on 4 vCPUs (Intel Xeon)."]}}